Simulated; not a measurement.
{"formula": "Tl8NpSe6", "space_group": "R-3", "property": "magnetic ground state among collinear orders", "method": {"name": "r²SCAN+rVV10", "program": "dft", "known_error": "On compounds of Ce, Yb and the actinides in our tests, it told rightly whether a magnet has a net moment or is an antiferromagnet in 29 of 41, and gave moments to 30 of 43 that have no magnetic order."}, "notes": ["The moments are spins alone, and a site's is that within a sphere whose radius is about 0.4 of its atom's shortest bond.", "The values with spin–orbit coupling rest on a further run, with no atom moved and the spins started along c. All the others leave it out. A small change in an actinide's spin doesn't show that the coupling matters little.", "A partly filled 5f shell has several states in r²SCAN, and a calculation can end in one that is up to 0.1 eV per atom above the lowest, with another gap and another ranking of the magnetic orders.", "The moments on neptunium are the spins alone, without the orbital moment, which opposes the spin and is usually as large or larger. The real moments on neptunium, and their order, may be quite different, or they may vanish.", "r²SCAN puts the filled 5f levels of neptunium too high and the empty ones too low, so the real gap may be much wider than r²SCAN's.", "The nearest spins form triangles, whose three spins can't all be opposed. So a non-collinear order, which this search leaves out, may be lower."], "caution": "Some of these results are doubtful; see the notes after them.", "values": {"magnetic_order": "antiferromagnetic", "kind_of_order_is_decided_in_this_method": true, "net_moment_μB_per_formula_unit": 0.0, "site_moments_μB": {"Np": [3.11, -3.11], "Se": [0.04, -0.04]}, "with_spin_orbit": {"sizes_of_spin_moments_μB": {"Np": 2.94}}, "without_it_on_the_same_k_points": {"sizes_of_spin_moments_μB": {"Np": 3.11}}, "list_of_orders": [{"order": "spins opposed in none of the Np–Np pairs at 7.64 Å and all at 10.31 Å", "energy_meV_per_magnetic_atom": -372}, {"order": "the ground state's order (spins opposed in 2/3 of the Np–Np pairs at 7.64 Å and 1/3 at 10.31 Å)", "energy_meV_per_magnetic_atom": -372}, {"order": "spins opposed in 2/3 of the Np–Np pairs at 7.64 Å and 2/3 at 10.31 Å", "energy_meV_per_magnetic_atom": -2.4}, {"order": "parallel spins", "energy_meV_per_magnetic_atom": 0}]}, "structure": {"cell": {"a": 7.653, "c": 27.917}, "sites": [["Tl", "6c", 0, 0, 0.331], ["Tl", "18f", 0.0061, 0.3228, 0.2132], ["Np", "3a", 0, 0, 0], ["Se", "18f", 0.0133, 0.3033, 0.0614]], "relaxed_in": "r²SCAN+rVV10", "starting_structure": "a calculated one from the Alexandria database"}, "ground_state": {"method": "r²SCAN+rVV10", "program": "dft", "energy_above_hull_meV_per_atom": 24}, "notes_on_the_results": {"notes": ["By their coarse meshes of k-points, the list's energies can be several meV off.", "Spins are opposed in 2/3 of the Np–Np pairs at 7.65 Å and in 1/3 at 10.30 Å. The spins form alternating (101) layers, 6.4 Å apart. With its spins parallel, the net moment is 3.00 μB per formula unit, which counts the spin outside the spheres too.", "This is the lowest state found from six collinear starts. The list's distances and energies, per Np, are from rougher runs with fewer k-points, on the structure relaxed from parallel spins. With the two compared states relaxed and with the full k-points, this state lies 2.0 meV per Np below parallel spins. The order that is lowest in the list has no final run to set against this one, so the pattern of the opposed spins is in doubt. In the list, the state at 0 is a metal.", "The starting structure's symmetry leaves electrons in a partly filled degenerate level, which this order's lower symmetry splits. Parallel spins weren't found with the same distortion, so the small difference between the two may hold more than a coupling of the spins.", "Spin–orbit coupling, which the search of orders leaves out, splits an f shell's levels by itself, so the real crystal may gain nothing by distorting.", "The list's differences are far larger than the final runs', so its states probably have other fillings of the orbitals, and those differences aren't couplings of the spins."]}}